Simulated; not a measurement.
{"formula": "La2GaGe3", "space_group": "Fmmm", "property": "orbital make-up of the electronic states", "method": {"name": "r²SCAN, with Löwdin's projections of the states", "program": "our DFT code", "known_error": "In our tests on 61 crystals, our DFT code and VASP agreed within 0.05 eV on a centre and 1 point on a share nine times in ten, but another choice of orbitals often changes a share by 10 to 60% of itself, and typically moves a centre by 0.1 eV, or by 0.3 for an early metal's d and 0.7 for a metal's p."}, "notes": ["Our DFT code projects the states on free atoms' orbitals, made orthogonal by Löwdin's method, and our own script averages over energy, so counts and shares are approximate.", "A shell's centre is the mean energy of the middle 80% of its filled states, over all its element's atoms, and its marks are the means around their 10% and 90% points. Its count includes its share of the bonds, so a formally empty shell has one too.", "Energies are from the Fermi level, and states are counted down to −12 eV, or −17 for La 5d, Ga 4s, Ga 4p, Ge 4s and Ge 4p. A shell may have gaps between its marks, so its centre is a mean and needn't be a level. Weight in a distant band can pull a mark far out, and the centre too.", "Densities of states are of both spins, and are converged to about 5%, except beside narrow peaks and in dips. Those at the Fermi level are averaged over about 0.1 eV, so beside a steep edge they take in its tail.", "The rest of the states lies in shells that aren't named, such as most elements' outer s, or in no orbital, as between the atoms. Most metals' empty p shells aren't projected on, so their neighbours' counts and shares take in part of that weight.", "The d shell of La is wide enough to take in part of the neighbours' states, so its weight in the filled states and at the Fermi level can be too high.", "The f shell of La is empty in the free atom, so its count is mixed in from other states, and its weight in the filled states and at the Fermi level depends much on the projection."], "structure": {"cell": {"a": 8.704, "b": 8.382, "c": 15.685}, "sites": [["La", "8f", 0.25, 0.25, 0.25], ["La", "8g", 0.2459, 0, 0], ["Ga", "8i", 0, 0, 0.3342], ["Ge", "8i", 0, 0, 0.1749], ["Ge", "16m", 0, 0.2503, 0.416]], "relaxed_in": "r²SCAN", "starting_structure": "a calculated one from the Alexandria database"}, "values": {"filled_shells": {"La 5d": {"electrons_per_atom": 2.1, "centre_eV": -2.36, "lower_mark_eV": -8.1, "upper_mark_eV": -0.5}, "La 4f": {"electrons_per_atom": 0.2, "centre_eV": -1.53, "lower_mark_eV": -5.5, "upper_mark_eV": -0.1}, "Ga 4s": {"electrons_per_atom": 1.0, "centre_eV": -7.19, "lower_mark_eV": -10.4, "upper_mark_eV": -2.5}, "Ga 4p": {"electrons_per_atom": 2.1, "centre_eV": -3.43, "lower_mark_eV": -9.1, "upper_mark_eV": -0.8}, "Ge 4s": {"electrons_per_atom": 1.3, "centre_eV": -8.87, "lower_mark_eV": -11.0, "upper_mark_eV": -3.1}, "Ge 4p": {"electrons_per_atom": 2.7, "centre_eV": -3.26, "lower_mark_eV": -7.5, "upper_mark_eV": -1.1}}, "states_at_the_fermi_level_per_eV_per_atom": 0.45, "mean_states_per_eV_per_atom_in_ranges_from_the_fermi_level": {"−1.5 to 0 eV": 0.44, "−0.3 to 0 eV": 0.4, "0 to 0.3 eV": 0.54, "0 to 1.5 eV": 0.63}, "shares_at_the_fermi_level_percent": {"La 5d": 35, "Ge 4p": 29, "La 4f": 11, "Ge 4s": 10, "Ga 4p": 8, "Ga 4s": 3, "the rest": 4}, "states_at_the_fermi_level_per_eV_per_atom_of_its_element": {"La 5d": 0.47, "La 4f": 0.14, "Ga 4s": 0.07, "Ga 4p": 0.22, "Ge 4s": 0.09, "Ge 4p": 0.26}}, "ground_state": {"method": "r²SCAN", "program": "our DFT code", "energy_above_hull_meV_per_atom": 56, "magnetic_order": "none"}, "notes_on_the_results": {"notes": ["Within 1.5 eV of the Fermi level the density of states, per eV and atom and averaged over about 0.1 eV, is highest (0.91) at the upper end of that range. Within 1.5 eV of the Fermi level it is lowest (0.39) at −0.15 eV."]}, "run_times": {"this_property": ["Our DFT code, r²SCAN single point with density of states (12 atoms, 7×7×7 k-mesh, 12×12×12 k-mesh for the density of states): 53 s on 16 vCPUs (Intel Xeon)."]}}